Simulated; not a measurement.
{"layers_of": "Ti", "formula": "Ti", "series": "Only the coverage changes.", "face": "C54-TiSi₂(131)", "about": "Part of a network of reactions for the thermal atomic layer deposition of TiSi2 on itself. The slab was cut from the crystal at rev-vdW-DF2's lattice (a = 4.805, b = 8.267, c = 8.541 Å), and is 7.5 Å thick, with its lowest 50% of atoms held and Si and Ti outermost. In rev-vdW-DF2 its surface energy is 10% above that of the lowest face that was tried, (111), at chemical potentials midway between those of the film's equilibria with its two neighbouring solids. In rev-vdW-DF2's tests of this slab with Cl, CO and an adatom, a finer k-mesh than the energies' moved an energy of adsorption by up to 0.01 eV (0.8%), a wider cell (where the site was the same) by 0.008 eV (0.5%), and more held layers by 0.01 eV (0.7%), where the percentages are of those energies' mean size. By rev-vdW-DF2's static energies this ending would take up more Si even at the film's Si-poor limit, so a lone fragment here binds to a face that would probably be partly covered. The film is taken to be this form of the crystal, though it may grow in another, or be amorphous.", "method": "Plane-wave PAW DFT in our DFT code. rev-vdW-DF2 made the structures and vibrations, from starts that learned potentials proposed, and r²SCAN+rVV10, optB88-vdW and RPBE are single points on those structures. optB88-vdW is close kin to rev-vdW-DF2, so their agreement shows little. RPBE has no dispersion, so it binds large fragments too weakly, to the slab and to each other. A star marks what is adsorbed. Energies are electronic, with no zero-point energy unless they say so. PET-MAD ran with D3 dispersion. The slab is Ti24Si48, with its lowest 36 atoms held, in a cell of 1.11 nm² by 25 Å, with a dipole correction. Its k-mesh is 2×2 shifted for structures and 3×3 shifted for energies, which are extrapolated from a Gaussian smearing of 0.2 eV. Each energy had a search for lower electronic states. rev-vdW-DF2's also tested for a magnet, and the other methods have spin only where it found one. But r²SCAN+rVV10, which favours magnets, was tried with spin on this layer in any case. Each layer is the lowest that was found with every copy whole and touching the slab, and with no atom of the slab over about 1.8 Å from its site. It has to repeat with the cell, so an order that doesn't fit is missed. Copies may not come within bonding distance, of about 1.25 single bonds, except by metal, Si or B atoms, or as bare P. Nothing here tests a layer against breaking up, or against a compound of the film.", "known_errors": ["Against 9 binding energies of H, O and small molecules on Ru, Rh and Ir, derived from measurements, the mean absolute error was 0.33 eV (29% of the mean size) in rev-vdW-DF2, 0.49 (43%) in r²SCAN+rVV10, 0.33 (29%) in optB88-vdW and 0.29 (25%) in RPBE. In rev-vdW-DF2, all of them were too strong. RPBE's error is mostly that of NH₃ and two alkanes, which it binds too weakly or not at all. In rev-vdW-DF2, 7 differences between them of over 0.2 eV (0.61 on average) were 25% off, and 100% had the right sign. So rev-vdW-DF2 missed our pass mark (0.2 eV and 25%, with differences under 50% off and 85% right in sign). Trends between faces are barely tested. No measured case had a halogen, a precursor or a large ligand, or was on Mo or a compound.", "Against the 7 densest layers seen in vacuum on Ru and Rh, the mean absolute error was 0.10 of a layer (17% of the mean size) in rev-vdW-DF2, 0.14 (23%) in r²SCAN+rVV10, 0.10 (17%) in optB88-vdW and 0.08 (14%) in RPBE. Ours end where one more molecule binds by under 30 kT, partly at assumed temperatures, and Cl's and Br's were 56% and 31% too dense in rev-vdW-DF2, though slow sticking may limit the measured ones. Against 2 measured falls of binding with coverage on Ru, the mean absolute error was 0.18 eV (41% of the mean size) in rev-vdW-DF2, 0.15 (34%) in r²SCAN+rVV10, 0.18 (40%) in optB88-vdW and 0.07 (16%) in RPBE. So rev-vdW-DF2 met our pass mark (20% in the layers, and 0.2 eV and 50% in the falls). No measured case was of a large ligand, or on Mo or a compound.", "For 42 random fragments and faces, a search twice as long from another seed differed by 0.010 eV a copy on average over 216 counts (4% of their mean change with coverage), and 0.24 at worst, where no atom of the slab had moved by over 0.8 Å. Where one had, it was 0.037 eV a copy on average over 69 counts (11% of their mean change with coverage), and 0.23 at worst.", "In 54 random cases with no spin in the narrower cells, VASP's r²SCAN+rVV10 gave the changes in a copy's mean energy with coverage within 0.011 eV of this program's on average (2.4% of their mean size), and 0.05 eV at worst."], "search": "At each count the learned potential PET-MAD began 64 to 112 relaxations, of ordered and random arrangements and of changes to the lowest. Another learned potential also ranked the lowest, with short anneals. DFT relaxed up to 4 of each count, and a lower one may exist.", "reaction": "Ti(solid) → Ti*", "how_to_read": "A further copy's energy is the mean for those added since the row before. Structures have z from the clean slab's highest atom. Only the last listed copy vibrates, with everything else still, and it needn't be a typical one.", "clean_face_in_rev-vdW-DF2": {"sides_Å": [[11.3, 0.0], [-0.33, 9.78]], "repeats_of_its_smallest_cell": 3, "work_function_eV": 4.38, "highest_atoms_Å": "Si 7.23 2.15 -2.34; Si 3.25 8.67 -2.34; Si 10.89 5.41 -2.34; Ti 9.73 1.04 -2.31; Ti 5.75 7.56 -2.31; Ti 2.09 4.30 -2.31; Si 4.61 3.26 -2.24; Si 0.95 0.00 -2.24; Si 8.27 6.52 -2.24; Si 8.34 4.55 -0.61; Si 4.68 1.29 -0.61; Si 0.70 7.81 -0.61; Ti 10.79 3.55 -0.62; Ti 7.13 0.28 -0.62; Ti 3.15 6.81 -0.62; Si 1.98 2.47 -0.55; Si 9.29 8.99 -0.55; Si 5.63 5.73 -0.55; Si 11.26 1.05 -0.03; Si 7.28 7.57 -0.03; Si 3.62 4.31 -0.03; Ti 6.21 3.27 -0.07; Ti 2.55 0.00 -0.07; Ti 9.87 6.53 -0.07; Si 8.75 2.11 0.00; Si 4.76 8.63 0.00; Si 1.10 5.37 0.00"}, "layers": [{"copies": 1, "per_nm²": 0.9, "each_further_copy_eV": {"rev-vdW-DF2": 0.28, "r²SCAN+rVV10": 0.21, "optB88-vdW": 0.27, "RPBE": 0.27, "range": "0.07 eV, 27% of their mean size (0.07 eV without RPBE)", "signs": "agree"}, "in_rev-vdW-DF2": {"copies_by_their_bonds": {"Ti to 4 Si and 1 Ti": 1}, "bonds_to_the_slab_Å": {"Ti–Si": "2.36 to 2.94", "Ti–Ti": "2.76"}, "mean_bader_charge_e": 0.92, "work_function_eV": 3.99, "largest_move_of_a_slab_atom_Å": 0.41, "the_last_copy's_wavenumbers_cm-1": "161 205 260", "structure_Å": "Ti 1.63 3.49 1.09"}}, {"copies": 4, "per_nm²": 3.6, "mean_of_all_copies_eV": {"rev-vdW-DF2": 0.38, "r²SCAN+rVV10": 0.32, "optB88-vdW": 0.37, "RPBE": 0.35}, "in_rev-vdW-DF2": {"copies_by_their_bonds": {"Ti to 3 Si and 2 Ti": 2, "Ti to 4 Si and 2 Ti": 1, "Ti to 4 Si and 1 Ti": 1}, "bonds_to_the_slab_Å": {"Ti–Si": "2.39 to 2.92", "Ti–Ti": "2.51 to 3.03"}, "to_the_nearest_other_copy_Å": "2.60 to 4.47", "contacts_of_bonding_length_between_copies": {"Ti–Ti": 1}, "mean_bader_charge_e": 0.71, "work_function_eV": 3.47, "moment_of_the_cell_μB": 1.78, "largest_move_of_a_slab_atom_Å": 0.97, "the_last_copy_is_bonded": "Ti to 4 Si and 1 Ti", "the_last_copy's_wavenumbers_cm-1": "164 208 257", "structure_Å": "Ti 5.61 10.72 1.43; Ti 7.61 5.08 1.39; Ti 3.77 2.37 1.52; Ti 8.97 10.01 1.16"}}, {"copies": 6, "per_nm²": 5.4, "mean_of_all_copies_eV": {"rev-vdW-DF2": 0.26, "r²SCAN+rVV10": 0.26, "optB88-vdW": 0.25, "RPBE": 0.24}, "in_rev-vdW-DF2": {"copies_by_their_bonds": {"Ti to 3 Si and 2 Ti": 2, "Ti to 1 Si and 1 Ti": 1, "Ti to 4 Si and 2 Ti": 1, "Ti to 2 Si and 2 Ti": 1, "Ti to 4 Si and 1 Ti": 1}, "bonds_to_the_slab_Å": {"Ti–Si": "2.41 to 2.88", "Ti–Ti": "2.51 to 3.37"}, "to_the_nearest_other_copy_Å": "2.53 to 3.25", "contacts_of_bonding_length_between_copies": {"Ti–Ti": 8}, "mean_bader_charge_e": 0.55, "work_function_eV": 3.52, "largest_move_of_a_slab_atom_Å": 1.19, "the_last_copy_is_bonded": "Ti to 4 Si and 1 Ti", "the_last_copy's_wavenumbers_cm-1": "171 195 250", "structure_Å": "Ti 5.76 10.68 1.49; Ti 6.33 3.13 2.66; Ti 7.63 5.18 1.51; Ti 4.89 5.15 1.78; Ti 3.90 2.58 1.64; Ti 8.94 10.06 1.16"}}, {"copies": 8, "per_nm²": 7.2, "mean_of_all_copies_eV": {"rev-vdW-DF2": 0.22, "r²SCAN+rVV10": 0.21, "optB88-vdW": 0.23, "RPBE": 0.23}, "in_rev-vdW-DF2": {"copies_by_their_bonds": {"Ti to 3 Si and 2 Ti": 4, "Ti to 1 Si and 1 Ti": 1, "Ti to 2 Si and 3 Ti": 1, "Ti to 2 Si and 2 Ti": 1, "Ti to 3 Si and 1 Ti": 1}, "bonds_to_the_slab_Å": {"Ti–Si": "2.41 to 2.91", "Ti–Ti": "2.64 to 3.39"}, "to_the_nearest_other_copy_Å": "2.59 to 2.70", "contacts_of_bonding_length_between_copies": {"Ti–Ti": 15}, "mean_bader_charge_e": 0.47, "work_function_eV": 3.79, "largest_move_of_a_slab_atom_Å": 1.67, "the_last_copy_is_bonded": "Ti to 3 Si and 1 Ti", "the_last_copy's_wavenumbers_cm-1": "151 180 238", "structure_Å": "Ti 5.29 10.41 1.65; Ti 6.38 3.09 2.75; Ti 5.67 7.60 1.33; Ti 9.27 3.78 1.43; Ti 7.38 5.54 1.62; Ti 4.76 5.06 1.88; Ti 3.83 2.57 1.70; Ti 8.02 8.88 1.67"}}, {"copies": 10, "per_nm²": 9.0, "mean_of_all_copies_eV": {"rev-vdW-DF2": 0.21, "r²SCAN+rVV10": 0.17, "optB88-vdW": 0.24, "RPBE": 0.21}, "in_rev-vdW-DF2": {"copies_by_their_bonds": {"Ti to 3 Si and 2 Ti": 4, "Ti to 2 Si and 2 Ti": 3, "Ti to 1 Si and 2 Ti": 1, "Ti to 4 Si and 2 Ti": 1, "Ti to 2 Si and 1 Ti": 1}, "bonds_to_the_slab_Å": {"Ti–Si": "2.41 to 3.04", "Ti–Ti": "2.58 to 3.41"}, "to_the_nearest_other_copy_Å": "2.59 to 2.86", "contacts_of_bonding_length_between_copies": {"Ti–Ti": 20}, "mean_bader_charge_e": 0.44, "work_function_eV": 3.92, "moment_of_the_cell_μB": 0.41, "largest_move_of_a_slab_atom_Å": 0.61, "the_last_copy_is_bonded": "Ti to 3 Si and 2 Ti", "the_last_copy's_wavenumbers_cm-1": "128 185 230", "structure_Å": "Ti 7.21 2.60 2.08; Ti 9.60 4.06 1.57; Ti 9.75 1.14 1.48; Ti 8.54 8.24 1.87; Ti 7.42 5.51 1.70; Ti 4.09 2.03 1.43; Ti 4.99 4.65 2.00; Ti 5.76 7.50 1.60; Ti 1.07 2.27 1.56; Ti 0.03 9.11 1.63"}}, {"copies": 12, "per_nm²": 10.9, "each_further_copy_eV": {"rev-vdW-DF2": -0.39, "r²SCAN+rVV10": -0.14, "optB88-vdW": -0.39, "RPBE": -0.41, "range": "0.27 eV, 81% of their mean size (0.25 eV without RPBE)", "signs": "agree"}, "mean_of_all_copies_eV": {"rev-vdW-DF2": 0.11, "r²SCAN+rVV10": 0.12, "optB88-vdW": 0.13, "RPBE": 0.11}, "in_rev-vdW-DF2": {"copies_by_their_bonds": {"Ti to 4 Si and 1 Ti": 3, "Ti to 1 Si and 2 Ti": 3, "Ti to 2 Si and 3 Ti": 3, "Ti to 2 Si and 1 Ti": 3}, "bonds_to_the_slab_Å": {"Ti–Si": "2.43 to 2.81", "Ti–Ti": "2.85 to 3.30"}, "to_the_nearest_other_copy_Å": "2.67 to 2.74", "contacts_of_bonding_length_between_copies": {"Ti–Ti": 24}, "mean_bader_charge_e": 0.38, "work_function_eV": 3.87, "largest_move_of_a_slab_atom_Å": 0.4, "the_last_copy_is_bonded": "Ti to 2 Si and 1 Ti", "the_last_copy's_wavenumbers_cm-1": "167 171 215", "structure_Å": "Ti 8.74 9.46 1.48; Ti 5.09 6.20 1.48; Ti 1.43 2.94 1.48; Ti 11.00 4.87 2.10; Ti 7.34 1.61 2.10; Ti 3.36 8.13 2.10; Ti 8.32 4.28 1.59; Ti 4.66 1.02 1.59; Ti 1.01 -2.24 1.59; Ti 6.09 8.83 2.32; Ti 2.43 5.57 2.32; Ti 10.07 2.31 2.32"}}, {"copies": 14, "per_nm²": 12.7, "each_further_copy_eV": {"rev-vdW-DF2": 0.0, "r²SCAN+rVV10": -0.02, "optB88-vdW": 0.0, "RPBE": 0.05, "range": "0.07 eV, of values near zero (0.02 eV without RPBE)", "signs": "too near zero to tell"}, "mean_of_all_copies_eV": {"rev-vdW-DF2": 0.1, "r²SCAN+rVV10": 0.1, "optB88-vdW": 0.11, "RPBE": 0.1}, "in_rev-vdW-DF2": {"copies_by_their_bonds": {"Ti to 3 Si and 2 Ti": 3, "Ti to 4 Si and 2 Ti": 2, "Ti to 1 Si and 2 Ti": 2, "Ti to 1 Si and 1 Ti": 2, "Ti to 2 Si and 1 Ti": 2, "Ti to 2 Si": 1, "Ti to 2 Si and 3 Ti": 1, "Ti to 4 Si and 1 Ti": 1}, "bonds_to_the_slab_Å": {"Ti–Si": "2.43 to 3.07", "Ti–Ti": "2.61 to 3.41"}, "to_the_nearest_other_copy_Å": "2.57 to 2.85", "contacts_of_bonding_length_between_copies": {"Ti–Ti": 32}, "mean_bader_charge_e": 0.36, "work_function_eV": 4.0, "largest_move_of_a_slab_atom_Å": 0.59, "the_last_copy_is_bonded": "Ti to 4 Si and 1 Ti", "the_last_copy's_wavenumbers_cm-1": "165 207 236", "structure_Å": "Ti 8.91 -0.44 1.62; Ti 2.72 5.07 2.45; Ti 7.17 1.66 2.12; Ti 8.33 4.16 1.63; Ti -0.21 8.80 1.69; Ti 5.44 3.83 2.48; Ti 1.97 7.41 1.53; Ti 8.00 6.72 2.41; Ti -0.27 4.95 2.16; Ti 6.16 8.73 2.36; Ti 4.41 1.40 1.56; Ti 1.50 2.80 1.57; Ti 10.11 2.25 2.36; Ti 5.06 6.25 1.38"}}, {"copies": 18, "per_nm²": 16.3, "each_further_copy_eV": {"rev-vdW-DF2": 0.01, "r²SCAN+rVV10": 0.01, "optB88-vdW": 0.04, "RPBE": 0.17, "range": "0.16 eV, of values near zero (0.03 eV without RPBE)", "signs": "too near zero to tell"}, "mean_of_all_copies_eV": {"rev-vdW-DF2": 0.08, "r²SCAN+rVV10": 0.08, "optB88-vdW": 0.1, "RPBE": 0.11}, "in_rev-vdW-DF2": {"copies_by_their_bonds": {"Ti to 3 Si and 2 Ti": 6, "Ti to 2 Si": 3, "Ti to 1 Si and 2 Ti": 3, "Ti to 2 Si and 3 Ti": 3, "Ti to 1 Ti": 3}, "bonds_to_the_slab_Å": {"Ti–Si": "2.46 to 3.14", "Ti–Ti": "2.89 to 3.34"}, "to_the_nearest_other_copy_Å": "2.45 to 2.67", "contacts_of_bonding_length_between_copies": {"Ti–Ti": 48}, "mean_bader_charge_e": 0.21, "work_function_eV": 3.88, "moment_of_the_cell_μB": 1.03, "largest_move_of_a_slab_atom_Å": 0.21, "the_last_copy_is_bonded": "Ti to 1 Ti", "the_last_copy's_wavenumbers_cm-1": "109 138 168", "structure_Å": "Ti -0.22 9.14 1.66; Ti 2.45 4.81 2.43; Ti -0.22 4.85 2.24; Ti 8.76 3.83 1.73; Ti 5.10 0.57 1.73; Ti 1.12 7.09 1.73; Ti 3.44 8.11 2.24; Ti 8.40 9.00 1.69; Ti 7.42 1.59 2.24; Ti 4.74 5.73 1.69; Ti 9.69 7.04 2.97; Ti 6.03 3.78 2.97; Ti 7.42 5.88 1.66; Ti 6.11 8.07 2.43; Ti 10.09 1.55 2.43; Ti 1.08 2.47 1.69; Ti 3.76 2.62 1.66; Ti 2.37 0.51 2.97"}}], "denser_layers": "With 19 copies DFT's relaxations left no such layer: a copy rose out of contact with the slab (1 start). So the last row is where the search ended, and a real layer may saturate before or after it.", "unevenness": "In rev-vdW-DF2 these counts lie above patches of a thinner and a denser layer: 4 (1.23 eV a cell), 6 (1.07 eV a cell), 8 (1.17 eV a cell), 10 (1.36 eV a cell), 12 (0.42 eV a cell), 14 (0.27 eV a cell). Either the copies gather into islands, or the denser layer rebuilds the face, or the cell or the search missed a lower arrangement.", "whether_the_methods_agree_on_further_copies": {"margin_eV": 0.05, "on_each_member's_sign": {"agree": 2, "disagree": 0, "too_close_to_tell": 2}, "on_each_pair's_order": {"agree": 5, "disagree": 0, "too_close_to_tell": 1}}, "doubts": ["Some of these results are doubtful; see the notes after them."], "notes_on_the_results": {"doubts": ["The layer of 4 has a moment in r²SCAN+rVV10 that differs from rev-vdW-DF2's by over 2 μB, so that energy may include the slab's own magnetism.", "The layer of 6 has a moment in r²SCAN+rVV10 that differs from rev-vdW-DF2's by over 2 μB, so that energy may include the slab's own magnetism.", "The layer of 6 had the program's warning on its electronic state: changed order.", "The layer of 8 has a moment in r²SCAN+rVV10 that differs from rev-vdW-DF2's by over 2 μB, so that energy may include the slab's own magnetism.", "The layer of 8 had the program's warning on its electronic state: changed order, unconfirmed state.", "The layer of 10 has a moment in r²SCAN+rVV10 that differs from rev-vdW-DF2's by over 2 μB, so that energy may include the slab's own magnetism.", "The layer of 12 had the program's warning on its electronic state: changed order, unconfirmed state.", "The layer of 14 had the program's warning on its electronic state: changed order, unconfirmed state.", "The layer of 18 had the program's warning on its electronic state: changed order.", "With 4, 6, 8 in the cell, atoms of the slab move by up to 1.7 Å, which the listed structures don't show. So those energies include a lifting of atoms or a rebuilding of the face, which wasn't searched for itself. They can lie several eV a cell above the lowest, so no further copy's energy is listed between such a row and the next."]}, "run_times": ["a search for a fragment's layers with the learned potential PET-MAD (94 atoms): 3,370 s on 16 vCPUs (AMD EPYC).", "anneals by molecular dynamics, and relaxations with a learned potential, and not DFT, 9 runs (73 to 91 atoms): 76 to 125 s each on one shared H100.", "relaxations with a learned potential, and not DFT, 9 runs (73 to 91 atoms): 1 to 3 s each on one shared H100.", "rev-vdW-DF2 relaxation of a slab in our DFT code, 34 runs (72 to 91 atoms): 31 to 2,707 s each on 16 vCPUs (AMD EPYC, Intel Xeon).", "rev-vdW-DF2 single point on a slab in our DFT code, with a search for lower electronic states, 10 runs (72 to 90 atoms): 14 to 1,091 s each on 16 vCPUs (AMD EPYC, Intel Xeon).", "r²SCAN+rVV10 single point on a slab in our DFT code, with a search for lower electronic states, 14 runs (72 to 90 atoms): 104 to 4,737 s each on 16 vCPUs (AMD EPYC, Intel Xeon).", "optB88-vdW single point on a slab in our DFT code, with a search for lower electronic states, 9 runs (72 to 90 atoms): 31 to 776 s each on 16 vCPUs (AMD EPYC, Intel Xeon).", "RPBE single point on a slab in our DFT code, with a search for lower electronic states, 9 runs (72 to 90 atoms): 33 to 545 s each on 16 vCPUs (AMD EPYC, Intel Xeon).", "rev-vdW-DF2 force constants of an adsorbate by finite differences in our DFT code, 8 runs (73 to 90 atoms): 88 to 311 s each on 16 vCPUs (AMD EPYC, Intel Xeon)."]}